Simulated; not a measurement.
{"formula": "HgSnSe", "space_group": "Cmme", "property": "Seebeck coefficient against doping and temperature", "of": {"carriers": "electrons"}, "method": {"name": "Boltzmann equation at a constant relaxation time, on HSE06's bands with spin–orbit coupling, as our own script fitted them to its levels and r²SCAN's", "program": "The DFT code and BoltzTraP2 26.3.1", "known_error": "In our tests on five undoped semimetals at 300 K, it had the wrong sign in two, and missed the measured coefficients by 8 to 79 μV/K, while it gave another, Fe₂VAl, a false gap of about 1 eV. In later tests with the DFT code on ScAs and WSi₂, whose bands overlap by over 1 eV, it had the right signs, and missed their small coefficients by up to 7 μV/K. Our only test on a doped crystal whose bands overlap by over 0.1 eV in r²SCAN was Cu₃SbSe₄, which is really a semiconductor, and there it missed measured coefficients by up to 370 μV/K."}, "notes": ["Each mass is that of one parabolic band with as many electrons and the same conductivity or Seebeck coefficient. Those are of the electrons alone, and count the undoped crystal's own among them.", "The values without an axis are for grains of all orientations side by side.", "While one sign of carrier conducts, the coefficient depends on how the relaxation time changes with energy, and not on its length. The second set of values has scattering in proportion to the density of states, which in doped crystals missed measurements by more, nearly always falling short, and sometimes had the wrong sign. Among undoped semimetals it had the measured sign in CoSi, NbP, NbAs, TaAs and ScAs, but on r²SCAN's bands not in Fe₂VAl.", "Doping only moves the Fermi level in the static crystal's bands, which is crude at 10²¹ per cm³. Phonon drag and polarons are left out, and whether the crystal can be so doped or so heated isn't calculated."], "caution": "Some of these results are doubtful; see the notes after them.", "structure": {"cell": {"a": 5.913, "b": 6.014, "c": 8.958}, "sites": [["Hg", "4c", 0, 0, 0], ["Sn", "4g", 0, 0.25, 0.3358], ["Se", "4g", 0, 0.25, 0.6445]], "relaxed_in": "r²SCAN+rVV10", "starting_structure": "a calculated one from the Alexandria database"}, "values": {"seebeck_coefficient_microvolt_per_K": null}, "ground_state": {"method": "r²SCAN+rVV10", "program": "dft", "energy_above_hull_meV_per_atom": 43, "magnetic_order": "none"}, "notes_on_the_results": {"notes": ["The interpolation misses further points by about 50 meV, which is more than our check allows. So the figures are only a guide, and aren't counted as this crystal's values.", "The bands are r²SCAN's, corrected by a fit to HSE06's own levels at 69 k-points. Near the edges the fit misses a point that is left out of it by about 10 meV, on average.", "The bands have an overlap of 2.76 eV, against an overlap of 2.56 eV in r²SCAN with spin–orbit coupling. A narrow gap or an overlap can change much with the method, and these results with it. HSE06 was made self-consistent on a thin k-mesh, which can widen a narrow gap by about 0.05 eV.", "Within 0.3 eV of their bottom, the conduction bands have minima at the zone-boundary point k = (0, 1, 0.5) (one valley) and at a point near k = (0, 1, 0.23) (2 valleys, 0.26 eV higher). Here k is in the reciprocal axes of the conventional cell. Valleys with a barrier of under 15 meV between them count as one.", "BoltzTraP2 interpolated the bands from 600 k-points that symmetry leaves distinct, and misses further points in and around the overlap by about 50 meV.", "If the real crystal has a gap, even HSE06 may leave it too narrow or closed, since the structure was relaxed without one, which can move the bonds that set it.", "The undoped crystal's own electrons and holes change the coefficient by 10 μV/K or more up to 10²⁰ per cm³ at 300 K, up to 10²¹ at 600 K and up to 10²¹ at 900 K, and the second set's often at heavier doping and lower temperature too. Those values hang on the overlap, and on giving electrons and holes the same relaxation time.", "The undoped values hang on the overlap, and the coefficient above all on the assumption that electrons and holes have the same relaxation time.", "The highest power factor is sought among the dopings of 10¹⁷ to 10²¹ per cm³ that give the coefficient the carriers' own sign, and leave the Fermi level within 0.5 eV of the overlap. At 600 and 900 K it is still rising at one of those limits. At 300, 600 and 900 K its coefficient is under 100 μV/K in size, so the carriers' own conduction of heat would leave a poor thermoelectric.", "The remaining notes are on the crystal's structure and ground state.", "The crystal's relaxation began in space group C2/m with 6 atoms in the primitive cell, and ended within 0.03 Å of the higher symmetry of space group Cmme."]}, "run_times": {"this_property": ["r²SCAN single point, 2 runs (6 atoms): 10 s (64 k-points) and 29 s (588 k-points) on 4 vCPUs (AMD EPYC).", "r²SCAN single point with band energies (6 atoms, 300 k-points, bands at 364 k-points): 14 s on 16 vCPUs (AMD EPYC).", "r²SCAN+SOC single point with band energies, 9 runs (6 atoms, 384 k-points): from 23 s (bands at 12 k-points) to 54 s (bands at 132 k-points) on 16 vCPUs (AMD EPYC), summing to 5.3 min.", "Gaussian-process model of a hybrid's correction to the bands, 5 runs: 1 to 2 s each on 4 vCPUs (AMD EPYC), summing to 6 s.", "HSE06+SOC single point with band energies, 4 runs (6 atoms, 30 k-points, light settings): from 5.0 min to 6.3 min (both of those: bands at 13 k-points) on 16 vCPUs (AMD EPYC), summing to 23 min.", "BoltzTraP2, band interpolation and Boltzmann transport (6 atoms, 9 bands, 600 irreducible k-points): 8 s on 4 vCPUs (AMD EPYC).", "BoltzTraP2, band interpolation and search for valleys (6 atoms, 9 bands, 600 irreducible k-points): 5 s on 4 vCPUs (AMD EPYC).", "Together these used 7.6 vCPU-hours."]}}